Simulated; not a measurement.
{"material": "amorphous Hf₀.₇In₀.₃O₁.₈₅ on 4H-SiC", "family": "amorphous insulators on GaN and silicon carbide", "design": {"channel": "4H-SiC", "host": "Hf", "guest": "In", "share": 0.3, "nitrogen": 0}, "what": "one cell of amorphous Hf₀.₇In₀.₃O₁.₈₅", "formula": "Hf28In12O74", "method": "Quenched from the melt with the learned potential PET-MAD, which also gave the vibrations, and relaxed with its cell in r²SCAN (our DFT code). The gap with vibrations is from one snapshot, so its difference from the gap at rest is noisy. A gap is at Γ. It passes over one filled level for every 20 anions, and up to as many empty ones that are spread over fewer than ten atoms. The optical permittivity is from r²SCAN in VASP.", "check_against_measurements": {"summary": "Barriers for holes were compared with 18 photoemission values from three groups, mostly of simple oxides on GaN. A change of insulator within one group's values was 0.63 eV off, against 1.03 eV for predicting no change, but among the metal oxides alone it was hardly better than predicting no change. Barriers for electrons failed the same check (1.6 eV off, no better than no change), and oxynitrides, the interface's own dipole and the other properties are unchecked.", "properties": {"barrier for holes": {"bar": "missed, with an error in a change of 0.63 eV, where 0.5 was allowed and predicting no change gives 1.03", "least_change_taken_as_resolved": "0.65 eV"}}, "failed": {"barrier for electrons": "an error in a change of 1.63 eV, against a bar of 0.50 and 1.60 for predicting no change"}}, "known_limit": "Against 12 measured cases on GaN and SiC, ten of this method's conduction edges were within about 0.8 eV, as often high as low. MgO's was about 3 eV too low, and that of an oxide of Al and Ti 1.5 eV too high. So a change in the barrier for electrons between insulators was no better than predicting none.", "caveats": ["By our own rule, a cell is partly crystallised if its cations' strongest Bragg peak is over half a perfect crystal's. Glassy ones have 0.15 to 0.4 of it, and some lie between.", "The hybrid's gaps of these glasses can miss those of real films by about 2 eV either way. Silica's is 9.9 eV against a measured 8.9 (Afanas'ev and Stesmans, 2000), and MgO's barriers on GaN are 2.3 eV for holes and 0.1 for electrons, against a measured 1.2 and 2.8 (Supardan and colleagues, 2019)."], "quench_ps": 13.8, "partly_crystallised": false, "density_g_cm3": 7.9, "optical_permittivity_zz": 3.888, "gap_ev": {"r2scan": 3.159, "hse06": 4.226, "dielectric_dependent_pbe0": 5.043, "dielectric_dependent_pbe0_with_vibrations": 4.923}, "cations": {"Hf": {"anions_around": 6.143, "median_bond_angstrom": 2.103}, "In": {"anions_around": 5.333, "median_bond_angstrom": 2.163}}, "largest_force_left_ev_angstrom": 0.03, "structure_from_learned_potential": {"lattice_angstrom": [[11.672, 0.0, 0.0], [0.0, 11.672, 0.0], [0.0, 0.0, 11.672]], "sites_fractional": [["O", 0.6855, 0.7668, 0.2694], ["O", 0.6484, 0.7219, 0.6179], ["O", 0.7488, 0.3406, 0.3012], ["Hf", 0.8781, 0.5671, 0.2354], ["O", 0.6082, 0.964, 0.7926], ["In", 0.2398, 0.7141, 0.6931], ["Hf", 0.9225, 0.9987, 0.6487], ["O", 0.8262, 0.2018, 0.1275], ["In", 0.8414, 0.1714, 0.3131], ["O", 0.1554, 0.2796, 0.6386], ["O", 0.3401, 0.5857, 0.5935], ["O", 0.4332, 0.6871, 0.7637], ["O", 0.0244, 0.1977, 0.9669], ["O", 0.2746, 0.612, 0.3159], ["O", 0.0026, 0.1445, 0.6173], ["In", 0.7947, 0.8528, 0.1448], ["Hf", 0.6752, 0.9077, 0.6423], ["In", 0.2519, 0.7786, 0.3928], ["O", 0.8392, 0.8331, 0.6478], ["In", 0.8014, 0.3367, 0.8054], ["O", 0.9826, 0.856, 0.1746], ["Hf", 0.6213, 0.9701, 0.3141], ["Hf", 0.9659, 0.737, 0.554], ["Hf", 0.0445, 0.7212, 0.0751], ["O", 0.3394, 0.6367, 0.9763], ["O", 0.0508, 0.606, 0.2164], ["O", 0.9874, 0.3848, 0.8111], ["O", 0.5757, 0.3213, 0.0831], ["Hf", 0.7238, 0.7262, 0.4428], ["O", 0.5449, 0.6706, 0.4208], ["O", 0.1662, 0.3418, 0.0673], ["O", 0.8484, 0.598, 0.8184], ["Hf", 0.3917, 0.5064, 0.74], ["O", 0.6191, 0.3015, 0.7966], ["O", 0.6401, 0.1268, 0.9641], ["O", 0.2257, 0.1422, 0.4397], ["In", 0.7536, 0.6111, 0.9757], ["O", 0.5263, 0.4431, 0.28], ["Hf", 0.3328, 0.6589, 0.1557], ["O", 0.9482, 0.5147, 0.3878], ["O", 0.9974, 0.9859, 0.8004], ["Hf", 0.469, 0.7065, 0.5762], ["O", 0.4604, 0.8753, 0.9265], ["O", 0.4112, 0.4204, 0.8957], ["O", 0.5273, 0.2204, 0.5181], ["In", 0.8549, 0.1144, 0.9733], ["Hf", 0.5201, 0.2413, 0.9325], ["Hf", 0.8166, 0.4339, 0.4695], ["Hf", 0.2565, 0.468, 0.9634], ["O", 0.7652, 0.0478, 0.6196], ["O", 0.371, 0.2231, 0.0456], ["O", 0.1823, 0.1083, 0.8254], ["In", 0.0298, 0.5643, 0.8088], ["O", 0.7425, 0.5681, 0.3559], ["Hf", 0.623, 0.9506, 0.9722], ["Hf", 0.05, 0.2197, 0.7709], ["O", 0.6097, 0.9542, 0.1453], ["O", 0.2045, 0.7639, 0.1077], ["O", 0.6585, 0.7737, 0.9877], ["O", 0.0627, 0.6928, 0.6929], ["O", 0.8157, 0.9777, 0.2834], ["O", 0.0768, 0.5491, 0.9821], ["O", 0.3176, 0.4844, 0.1295], ["O", 0.3197, 0.7984, 0.5491], ["Hf", 0.7152, 0.5875, 0.705], ["Hf", 0.1378, 0.9355, 0.8784], ["O", 0.6201, 0.5957, 0.8586], ["O", 0.8017, 0.9502, 0.9925], ["O", 0.0617, 0.7917, 0.9232], ["O", 0.365, 0.8147, 0.2495], ["O", 0.8308, 0.6126, 0.5601], ["In", 0.4085, 0.3429, 0.1757], ["O", 0.1067, 0.677, 0.4649], ["Hf", 0.2097, 0.194, 0.9877], ["O", 0.5539, 0.5174, 0.6581], ["In", 0.9972, 0.3781, 0.0144], ["O", 0.1991, 0.015, 0.0326], ["O", 0.6621, 0.1375, 0.335], ["In", 0.3035, 0.2149, 0.7204], ["O", 0.008, 0.9068, 0.522], ["O", 0.7634, 0.4209, 0.6542], ["O", 0.1393, 0.3764, 0.4044], ["O", 0.2145, 0.3131, 0.8595], ["O", 0.6707, 0.8901, 0.4646], ["Hf", 0.4953, 0.7052, 0.9333], ["O", 0.1544, 0.9119, 0.3222], ["O", 0.9054, 0.292, 0.4602], ["Hf", 0.4269, 0.9642, 0.7596], ["O", 0.6437, 0.4001, 0.4829], ["Hf", 0.5842, 0.2917, 0.3645], ["O", 0.9109, 0.4223, 0.1626], ["O", 0.5033, 0.6594, 0.1218], ["O", 0.8065, 0.4032, 0.9688], ["O", 0.4088, 0.3492, 0.6678], ["O", 0.4988, 0.8781, 0.6292], ["Hf", 0.7393, 0.3528, 0.1249], ["Hf", 0.1224, 0.5369, 0.3618], ["Hf", 0.0866, 0.2303, 0.4791], ["Hf", 0.3897, 0.1201, 0.457], ["O", 0.8711, 0.1773, 0.8052], ["Hf", 0.5771, 0.3433, 0.6331], ["O", 0.9963, 0.1013, 0.3643], ["O", 0.2259, 0.546, 0.7958], ["O", 0.4253, 0.2359, 0.3171], ["O", 0.7121, 0.5348, 0.1422], ["O", 0.2653, 0.8783, 0.7797], ["O", 0.8695, 0.6822, 0.0932], ["In", 0.2502, 0.9253, 0.1738], ["Hf", 0.591, 0.6013, 0.2582], ["O", 0.8886, 0.7696, 0.3936], ["O", 0.4637, 0.9969, 0.3735], ["Hf", 0.9798, 0.927, 0.3414], ["O", 0.3705, 0.0746, 0.6282], ["O", 0.4242, 0.1273, 0.8397]]}, "structure_after_r2scan": {"lattice_angstrom": [[11.813, 0.159, 0.16], [0.159, 11.423, 0.013], [0.16, 0.013, 11.78]], "sites_fractional": [["O", 0.6866, 0.7727, 0.2708], ["O", 0.6508, 0.725, 0.6163], ["O", 0.7442, 0.3416, 0.2955], ["Hf", 0.8777, 0.562, 0.2308], ["O", 0.6037, 0.9604, 0.7932], ["In", 0.2356, 0.7152, 0.6894], ["Hf", 0.9131, 0.0057, 0.6544], ["O", 0.8237, 0.1965, 0.1243], ["In", 0.8414, 0.1733, 0.3091], ["O", 0.1554, 0.2671, 0.6391], ["O", 0.3487, 0.5908, 0.6046], ["O", 0.4466, 0.6971, 0.7683], ["O", 0.0256, 0.1906, 0.9614], ["O", 0.2699, 0.6078, 0.3134], ["O", 0.994, 0.1484, 0.6122], ["In", 0.7973, 0.8565, 0.1438], ["Hf", 0.6728, 0.9132, 0.6409], ["In", 0.2524, 0.7745, 0.3957], ["O", 0.8362, 0.8378, 0.6581], ["In", 0.8009, 0.3333, 0.8037], ["O", 0.9812, 0.8556, 0.1734], ["Hf", 0.6232, 0.9695, 0.3139], ["Hf", 0.9619, 0.7384, 0.557], ["Hf", 0.0443, 0.7195, 0.0727], ["O", 0.3476, 0.634, 0.9765], ["O", 0.0482, 0.6001, 0.2106], ["O", 0.987, 0.377, 0.8089], ["O", 0.5727, 0.3233, 0.0826], ["Hf", 0.7247, 0.7264, 0.4426], ["O", 0.5467, 0.676, 0.4231], ["O", 0.16, 0.3393, 0.0673], ["O", 0.8492, 0.5964, 0.815], ["Hf", 0.4036, 0.5175, 0.7532], ["O", 0.621, 0.3033, 0.795], ["O", 0.641, 0.1301, 0.96], ["O", 0.2262, 0.1319, 0.4369], ["In", 0.7563, 0.61, 0.9741], ["O", 0.5233, 0.4482, 0.2814], ["Hf", 0.3335, 0.6555, 0.1548], ["O", 0.9457, 0.5127, 0.3817], ["O", 0.0119, 0.9998, 0.7927], ["Hf", 0.4722, 0.7128, 0.5787], ["O", 0.4601, 0.8826, 0.9356], ["O", 0.4146, 0.4158, 0.8996], ["O", 0.5223, 0.2231, 0.5192], ["In", 0.8589, 0.1099, 0.9724], ["Hf", 0.5169, 0.2475, 0.9309], ["Hf", 0.816, 0.4351, 0.4697], ["Hf", 0.2544, 0.4663, 0.9648], ["O", 0.7579, 0.0571, 0.6207], ["O", 0.3698, 0.2223, 0.0481], ["O", 0.1933, 0.1074, 0.828], ["In", 0.0303, 0.5593, 0.8058], ["O", 0.7421, 0.5682, 0.3545], ["Hf", 0.6234, 0.9539, 0.973], ["Hf", 0.0512, 0.2043, 0.7685], ["O", 0.6155, 0.9587, 0.1447], ["O", 0.2021, 0.7585, 0.1053], ["O", 0.658, 0.7726, 0.9849], ["O", 0.0613, 0.691, 0.6905], ["O", 0.8169, 0.9799, 0.2829], ["O", 0.0748, 0.5468, 0.9771], ["O", 0.3122, 0.4795, 0.1291], ["O", 0.3179, 0.8025, 0.5481], ["Hf", 0.716, 0.5881, 0.706], ["Hf", 0.1416, 0.9369, 0.8798], ["O", 0.6225, 0.5892, 0.8614], ["O", 0.802, 0.9449, 0.987], ["O", 0.06, 0.7956, 0.9227], ["O", 0.3592, 0.8133, 0.2486], ["O", 0.8321, 0.6127, 0.5594], ["In", 0.4105, 0.3403, 0.1792], ["O", 0.1023, 0.6741, 0.4654], ["Hf", 0.2137, 0.1923, 0.9878], ["O", 0.5596, 0.5216, 0.6587], ["In", 0.9948, 0.3729, 0.0086], ["O", 0.1961, 0.0123, 0.0329], ["O", 0.6615, 0.1386, 0.3359], ["In", 0.307, 0.2255, 0.7212], ["O", 0.9976, 0.911, 0.5244], ["O", 0.766, 0.4192, 0.6527], ["O", 0.1368, 0.3737, 0.4084], ["O", 0.2204, 0.3172, 0.8631], ["O", 0.6744, 0.895, 0.4651], ["Hf", 0.4989, 0.709, 0.9366], ["O", 0.1466, 0.902, 0.3222], ["O", 0.9035, 0.2899, 0.453], ["Hf", 0.4271, 0.9655, 0.7641], ["O", 0.6472, 0.3983, 0.484], ["Hf", 0.5817, 0.2946, 0.3674], ["O", 0.9081, 0.414, 0.1577], ["O", 0.5029, 0.6611, 0.1256], ["O", 0.8046, 0.4002, 0.9668], ["O", 0.4144, 0.3589, 0.6742], ["O", 0.4983, 0.8855, 0.6265], ["Hf", 0.7343, 0.3506, 0.1221], ["Hf", 0.1173, 0.5352, 0.3576], ["Hf", 0.086, 0.2228, 0.4761], ["Hf", 0.3892, 0.1181, 0.4602], ["O", 0.8697, 0.1676, 0.8028], ["Hf", 0.5791, 0.3421, 0.6333], ["O", 0.9977, 0.1011, 0.3579], ["O", 0.2323, 0.5518, 0.8008], ["O", 0.4249, 0.2385, 0.3238], ["O", 0.7123, 0.5368, 0.1423], ["O", 0.2683, 0.8736, 0.7825], ["O", 0.8705, 0.681, 0.0897], ["In", 0.2413, 0.9224, 0.1746], ["Hf", 0.5915, 0.6057, 0.2597], ["O", 0.8876, 0.7707, 0.3977], ["O", 0.467, 0.9931, 0.3769], ["Hf", 0.9766, 0.9248, 0.3423], ["O", 0.3705, 0.078, 0.6321], ["O", 0.4264, 0.1323, 0.8402]]}, "run_times": ["r²SCAN and HSE06 on the channel's crystal in our DFT code (8 atoms): 8 s on 16 vCPUs (Intel Xeon).", "melt, quench and vibrations of the glass with PET-MAD, 6 runs (114 atoms): 968 to 2,428 s each on 4 vCPUs (AMD EPYC, Intel Xeon).", "r²SCAN relaxation of the glass in our DFT code, 6 runs (114 atoms): 215 to 693 s each on 16 vCPUs (AMD EPYC, Intel Xeon).", "levels of the glass in our DFT code, once with HSE06 and twice with dielectric-dependent PBE0, 6 runs (114 atoms): 600 to 2,078 s each on 16 vCPUs (AMD EPYC, Intel Xeon).", "melt and quench of the insulator on the channel with PET-MAD, 10 runs (277 atoms): 1,181 to 1,720 s each on 16 vCPUs (AMD EPYC).", "r²SCAN relaxation of the stack in our DFT code, 10 runs (373 atoms): 213 to 654 s each on 16 vCPUs (AMD EPYC, Intel Xeon)."]}